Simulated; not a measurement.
{"formula": "La2RuRh3P4", "space_group": "P-4m2", "property": "electric field gradients and quadrupole couplings", "method": {"name": "r²SCAN", "program": "dft", "known_error": "In our tests on 74 crystals, 83 quadrupole couplings of various elements lay typically 10% from the measured ones, and within 25% four times in five, though small ones can be far off."}, "notes": ["The gradients are for atoms at rest. Vzz is the tensor's principal value of largest size. A coupling is the size of eQVzz/h, for the isotope's tabulated quadrupole moment Q (Stone, IAEA, INDC(NDS)-0833, 2021). A site's number counts its element's sites in the structure's order."], "values": {"sites": {"La": {"Vzz_1e21_V_per_m2": -1.59, "asymmetry": 0.43, "Vzz_axis": "along c (towards a neighbouring Rh)", "isotope": "139La", "quadrupole_coupling_size_MHz": 7.94, "highest_NQR_line_MHz": 1.67}, "Ru": {"Vzz_1e21_V_per_m2": -5.39, "asymmetry": 0.0, "isotope": "101Ru", "quadrupole_coupling_size_MHz": 60.0, "highest_NQR_line_MHz": 18.0}, "Rh1": {"Vzz_1e21_V_per_m2": -4.59, "asymmetry": 0.0}, "Rh2": {"Vzz_1e21_V_per_m2": -2.15, "asymmetry": 0.01}, "P1": {"Vzz_1e21_V_per_m2": -4.11, "asymmetry": 0.0}, "P2": {"Vzz_1e21_V_per_m2": -4.22, "asymmetry": 0.0}, "P3": {"Vzz_1e21_V_per_m2": 1.04, "asymmetry": 0.55}}}, "structure": {"cell": {"a": 4.197, "c": 9.6}, "sites": [["La", "2g", 0, 0.5, 0.2611], ["Ru", "1a", 0, 0, 0], ["Rh", "1b", 0.5, 0.5, 0], ["Rh", "2g", 0, 0.5, 0.6101], ["P", "1c", 0.5, 0.5, 0.5], ["P", "1d", 0, 0, 0.5], ["P", "2g", 0, 0.5, 0.8695]], "relaxed_in": "r²SCAN", "starting_structure": "a calculated one from the Alexandria database"}, "ground_state": {"method": "r²SCAN", "program": "dft", "energy_above_hull_meV_per_atom": 5, "magnetic_order": "none"}, "notes_on_the_results": {"notes": ["At Ru, Rh1, Rh2, P1, P2 and P3, a coarser mesh of k-points may change the gradient by up to a quarter, or by 0.04 × 10²¹ V/m² where it is small."]}, "run_times": {"this_property": ["r²SCAN single point with electric field gradients, 2 runs (10 atoms): 17 s (1,152 k-points) and 22 s (2,352 k-points) on 16 vCPUs (AMD EPYC)."]}}